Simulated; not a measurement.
{"formula": "Rb4CuSi2O7", "space_group": "P-1", "property": "surface energy and band edges", "of": {"face": "(1 0 -1)", "termination": "Rb, with Rb at 0.58 Å and 2 O at 0.80 Å beneath it as cut"}, "method": {"name": "r²SCAN on a slab, with HSE06 for the band edges that are marked so", "program": "dft", "known_error": "Magnets with a gap are untested, and on ten faces of other crystals ionisation energies were on average 0.8 eV too low in r²SCAN and 0.4 eV off in HSE06, and up to 1.7 and 1.1 too low."}, "notes": ["The slab was started in the crystal's magnetic order, and no other was tried at the face.", "The band edges are the crystal's own, and leave out the face's states in the gap.", "The moments are sizes, for each element's outermost atoms, however deep those lie. Each is within a sphere whose radius is about 0.4 of its atom's shortest bond, so a change in that bond at the face changes the value by that alone.", "The cut breaks 23.7 Rb–O (2.82 to 3.50 Å) bonds per nm², for the two new faces together.", "The slab's atoms weren't shaken in DFT, so any distortion that orders the orbitals at the face may have been missed. In our tests with a U on six faces whose ions have a choice of orbitals, shaking lowered two surface energies, by 12 and 23%.", "The slab is bare and stoichiometric. A learned potential (PET-OMat) chose its cut and starting positions, from which r²SCAN relaxed it, with its middle held. A reconstruction may have been missed.", "The remaining notes are on the crystal's structure and ground state.", "r²SCAN can choose the wrong magnetic order, or give one to a crystal that really has none."], "caution": "The crystal's structure or ground state is in some doubt; see the notes after the results.", "structure": {"cell": {"a": 6.279, "b": 7.131, "c": 7.156, "alpha": 114.57, "beta": 100.43, "gamma": 107.86}, "sites": [["Rb", "2i", 0.1804, 0.4204, 0.7791], ["Rb", "2i", 0.4357, 0.9567, 0.7235], ["Cu", "1a", 0, 0, 0], ["Si", "2i", 0.2825, 0.4202, 0.275], ["O", "1h", 0.5, 0.5, 0.5], ["O", "2i", 0.0245, 0.2599, 0.267], ["O", "2i", 0.2957, 0.6415, 0.2628], ["O", "2i", 0.3133, 0.2296, 0.0638]], "relaxed_in": "r²SCAN", "starting_structure": "a calculated one from the Materials Project", "slab": {"atoms": 112, "thickness_A": 20.5, "surface_cell": {"a": 8.62, "b": 11.75, "gamma": 92.5}}}, "values": {"surface_energy_J_per_m2": 0.35, "ionisation_energy_eV": 3.14, "electron_affinity_eV": 1.44, "ionisation_energy_hse06_eV": 4.28, "electron_affinity_hse06_eV": 0.47, "gap_at_face_eV": 1.57, "filled_surface_states_above_valence_top_eV": 0.12, "tensile_surface_stress_averaged_over_directions_N_per_m": 0.4, "outer_atoms_move_out_from_slab_middle_A": {"Rb": -0.19}, "moment_within_spheres_of_topmost_atoms_μB": {"Cu": 0.61}, "their_moment_within_spheres_in_the_crystal_μB": {"Cu": 0.62}}, "ground_state": {"method": "r²SCAN", "program": "dft", "energy_above_hull_meV_per_atom": 1, "magnetic_order": "antiferromagnetic"}, "notes_on_the_results": {"notes": ["The remaining notes are on the crystal's structure and ground state.", "Without a U, the gap in r²SCAN of a compound with moments on an open d shell can be several times too narrow."]}, "run_times": {"this_property": ["The learned potential PET-OMat, first guess at the structure, which DFT may not use (28 atoms): 14 s on 4 vCPUs (AMD EPYC).", "The learned potential PET-OMat, screening and relaxations of candidate slabs, 5 runs: from 9 s (at most 96 atoms) to 9.8 min (at most 96 atoms, 13 faces) on 16 vCPUs (AMD EPYC), summing to 21 min.", "r²SCAN relaxation in a fixed cell, 2 runs (spin-polarised, cell with vacuum): 6 s (56 atoms, 6 k-points, 6 steps) and 7 s (84 atoms, 4 k-points, 5 steps) on one H100 GPU.", "r²SCAN relaxation in a fixed cell, 4 runs (spin-polarised, cell with vacuum): from 94 s (84 atoms, 6 k-points, 4 steps) to 8.1 min (168 atoms, 4 k-points, 8 steps) on 16 vCPUs (AMD EPYC), summing to 15 min.", "r²SCAN single point, 3 runs (spin-polarised): from 55 s (28 atoms, 40 k-points) to 3.3 min (56 atoms, 8 k-points, cell with vacuum) on 4 vCPUs (Intel Xeon), summing to 5.2 min.", "r²SCAN single point, 9 runs (spin-polarised): from 15 s (28 atoms, 32 k-points) to 3.8 min (168 atoms, 4 k-points, cell with vacuum) on 16 vCPUs (AMD EPYC), summing to 14 min.", "r²SCAN single point with band energies, 4 runs (spin-polarised): from 14 s (28 atoms, 18 k-points, bands at 1 k-point) to 8.2 min (168 atoms, 4 k-points, bands at 14 k-points, cell with vacuum) on 16 vCPUs (AMD EPYC), summing to 17 min.", "HSE06 single point with band energies (28 atoms, 18 k-points, bands at 3 k-points, spin-polarised): 37 s on 32 vCPUs (AMD EPYC).", "HSE06 single point, 3 runs (spin-polarised, cell with vacuum): from 1.7 min (56 atoms, 2 k-points) to 8.2 min (112 atoms, 2 k-points) on 16 vCPUs (AMD EPYC), summing to 14 min.", "Together these used 22 vCPU-hours and 12 s of an H100.", "These runs were for 3 cuts of its faces together."]}}